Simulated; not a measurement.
{"formula": "Mg2PdGa8", "space_group": "P4/mmm", "property": "electric field gradients and quadrupole couplings", "method": {"name": "r²SCAN", "program": "dft", "known_error": "In our tests on 74 crystals, 83 quadrupole couplings of various elements lay typically 10% from the measured ones, and within 25% four times in five, though small ones can be far off."}, "notes": ["The gradients are for atoms at rest. Vzz is the tensor's principal value of largest size. A coupling is the size of eQVzz/h, for the isotope's tabulated quadrupole moment Q (Stone, IAEA, INDC(NDS)-0833, 2021). A site's number counts its element's sites in the structure's order."], "caution": "Some of these results are doubtful; see the notes after them.", "structure": {"cell": {"a": 4.194, "c": 11.012}, "sites": [["Mg", "2g", 0, 0, 0.317], ["Pd", "1a", 0, 0, 0], ["Ga", "2e", 0, 0.5, 0.5], ["Ga", "2h", 0.5, 0.5, 0.3038], ["Ga", "4i", 0, 0.5, 0.1339]], "relaxed_in": "r²SCAN", "starting_structure": "a calculated one from the Alexandria database"}, "values": {"sites": {"Mg": {"Vzz_1e21_V_per_m2": 0.36, "asymmetry": 0.0, "isotope": "25Mg", "quadrupole_coupling_size_MHz": 1.73, "highest_NQR_line_MHz": 0.518}, "Pd": {"Vzz_1e21_V_per_m2": null}, "Ga1": {"Vzz_1e21_V_per_m2": 3.06, "asymmetry": 0.95, "Vzz_axis": "at right angles to c", "isotope": "69Ga", "quadrupole_coupling_size_MHz": 12.6, "highest_NQR_line_MHz": 7.21}, "Ga2": {"Vzz_1e21_V_per_m2": 1.2, "asymmetry": 0.0, "Vzz_axis": "along c", "isotope": "69Ga", "quadrupole_coupling_size_MHz": 4.97, "highest_NQR_line_MHz": 2.48}, "Ga3": {"Vzz_1e21_V_per_m2": 6.61, "asymmetry": 0.53, "Vzz_axis": "at right angles to c", "isotope": "69Ga", "quadrupole_coupling_size_MHz": 27.3, "highest_NQR_line_MHz": 14.3}}}, "ground_state": {"method": "r²SCAN", "program": "dft", "energy_above_hull_meV_per_atom": 78, "magnetic_order": "none"}, "notes_on_the_results": {"notes": ["In 10²¹ V/m², Vzz comes out as +0.1 (asymmetry 0.00) at Pd. That isn't given as a value, since it changes much with the k-points.", "At Ga1, a coarser mesh of k-points changes the gradient by 14%.", "At Ga2, a coarser mesh of k-points changes the gradient by 15%.", "By Löwdin's projections, Ga1's p orbital along the axis of Vzz holds 0.60 electrons, and the two across it 0.77 each on average; Ga2's p orbital along the axis of Vzz holds 0.68 electrons, and the two across it 0.81 each on average; Ga3's p orbital along the axis of Vzz holds 0.58 electrons, and the two across it 0.77 each on average. These counts move charge from anions to cations, so they compare only between sites with like neighbours, and to about 0.03 electron. In our tests an imbalance of under 0.2 electron followed the gradient poorly.", "At Mg, a coarser mesh of k-points may change the gradient by up to a quarter, or by 0.04 × 10²¹ V/m² where it is small.", "Where the asymmetry is near 1, Vzz's sign and axis say little."]}, "run_times": {"this_property": ["r²SCAN single point with electric field gradients (11 atoms, 968 k-points): 14 s on 16 vCPUs (AMD EPYC).", "r²SCAN single point with electric field gradients (11 atoms, 432 k-points): 20 s on 4 vCPUs (Intel Xeon).", "r²SCAN single point (11 atoms, 432 k-points): 25 s on 4 vCPUs (Intel Xeon).", "Together these used 6.7 vCPU-minutes."]}}